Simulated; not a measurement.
{"material": "I4₁md TaAs(001) on P4₂/mnm MoO₂(001)", "family": "joints between two conductors", "design": {"substrate": "MoO2 P4_2/mnm", "film": "TaAs", "fit": 1}, "method": "One abrupt interface between two stoichiometric slabs in vacuum, at 0 K, with the film strained to the substrate. Indices are on the axes of each space group's standard setting. Each crystal was relaxed beforehand in r²SCAN+rVV10 in VASP. The learned potential PET-MAD ranked its faces and endings, and with D3 chose the arrangement, and but for magnetic metals and some other magnets set the film's thinning and inner displacements and each slab's far face, which DFT holds as they are. r²SCAN+rVV10 in our DFT code (PAW, 480 eV, dipole correction) relaxed up to 6 Å on each side of the interface, and the same atoms of each slab alone, for up to three pairs of endings. The values are those of the pair with the highest work of separation less the cost of its two cuts, which is the potential's less what the bare slabs gain in DFT.", "check_against_measurements": {"summary": "The works were compared with published values for 30 pairs. The 6 pairs of solid elements, whose values rest on estimated surface energies, were 0.27 J/m² off (root mean square), but the 24 of a metal on a carbide, nitride or boride, mostly measured as liquid drops and then raised by 28% (the median by which the solid metals' calculated surface energies exceed their liquids' measured surface tensions), were 1.3 J/m² too high on average, and their differences hardly beat predicting none (1.15 against 1.26 J/m²). The work functions of 41 faces, nearly all of elements, were 0.31 eV off, and 0.11 eV too low on average. Works between other compounds, and the distance, are unchecked. About a fifth of the library was added after this comparison: most of its magnets, ordered alloys and semimetals, every crystal of over 24 atoms, and those with Pr, Nd or a noble gas.", "properties": {"work of separation": {"bar": "missed, with an error in a change of 1.18 J/m², against a bar of 0.45 and 1.44 for predicting no change", "least_change_taken_as_resolved": "1.45 J/m²"}, "contact potential": {"bar": "missed, with an error in a change of 0.41 eV, against a bar of 0.30 and 0.82 for predicting no change", "least_change_taken_as_resolved": "0.45 eV"}}}, "warnings": ["MoO₂ is taken to have no magnetic order, and so has no spin here, whether or not r²SCAN would give it a moment.", "Nothing tests how far the two crystals would react in time, or whether this interface could be grown. Other faces, endings or oxygen contents can give very different values."], "caution": "Some of these results are doubtful; see the notes after them.", "substrate": {"formula": "MoO2", "space_group": "P4_2/mnm", "lattice_lengths_A": [4.912, 4.912, 2.706], "face": "(001)", "cells_in_the_ending": 1, "outer_planes_before_relaxing": "MoO₂, MoO₂ at 1.4 Å, MoO₂ at 2.7 Å", "on_the_relaxed_bare_face": "each element's outermost atom lies at a depth of 0.0 Å for O and 0.2 Å for Mo", "bare_work_function_eV": 4.28}, "film": {"formula": "TaAs", "space_group": "I4_1md", "lattice_lengths_A": [3.437, 3.437, 11.67], "face": "(001)", "cells_in_the_ending": 1, "outer_planes_before_relaxing": "Ta, As at 1.0 Å, Ta at 2.9 Å", "on_the_relaxed_bare_face": "each element's outermost atom lies at a depth of 0.0 Å for As and 1.0 Å for Ta", "note": "The lattice lengths are the unstrained crystal's, and the bare levels the strained film's.", "bare_work_function_eV": 4.36}, "fit": "2 cells of TaAs(001) on 1 of MoO₂(001), with [110] along [100], in 24.1 Å² and 43 atoms; the film is strained by +1.0% and +1.0% in the plane and −0.7% along its normal", "values": {"work_of_separation_J_per_m2": 2.41, "shortest_distance_across_A": 2.27, "contact_potential_eV": 0.07}, "standard_errors": {}, "definitions": {"work_of_separation_J_per_m2": "The energy to part the interface into two relaxed slabs, with the film still strained.", "shortest_distance_across_A": "The shortest distance between an atom of the substrate and one of the film.", "contact_potential_eV": "The film's work function less the substrate's, on the bare faces that join."}, "search": ["the learned potential PET-MAD, with D3's dispersion, relaxed 32 placings, and has a work of separation of 2.13 J/m² for this one", "MoO₂ ends, before relaxing and in one cell of its face, in MoO₂, MoO₂ at 1.4 Å, MoO₂ at 2.7 Å", "TaAs ends, before relaxing and in one cell of its face, in Ta, As at 1.0 Å, Ta at 2.9 Å"], "other_endings": [], "bonding": "shortest distance across 2.27 Å (Ta–O, the film's atom first); contacts within 1.17 times their covalent radii and 0.7 Å of both atoms' shortest: Ta–O 16.6 per nm² at 2.27–2.28 Å, As–Mo 4.1 per nm² at 2.46 Å, Ta–Mo 16.6 per nm² at 2.81 Å", "structure": {"cell_A": [[4.912, 0.0, 0.0], [0.0, 4.912, 0.0], [0.0, 0.0, 35.84]], "symbols": "Mo O O Mo O O Mo O O Mo O O Mo O O Mo O O Mo O O Mo O O Mo O O As Ta As Ta As Ta As Ta As Ta As Ta As Ta As Ta", "substrate_atoms": 27, "positions_from_the_learned_potential_A": [[4.91, 4.91, 7.09], [3.61, 3.61, 6.84], [1.31, 1.31, 6.85], [2.45, 2.45, 8.2], [3.82, 1.09, 8.25], [1.09, 3.82, 8.24], [0.0, 4.91, 9.54], [3.54, 3.53, 9.53], [1.38, 1.38, 9.53], [2.46, 2.45, 10.76], [3.85, 1.06, 10.94], [1.06, 3.85, 10.94], [0.0, 0.0, 12.35], [3.53, 3.53, 12.35], [1.38, 1.38, 12.35], [2.46, 2.46, 13.76], [3.82, 1.09, 13.66], [1.09, 3.82, 13.66], [0.0, 4.91, 14.89], [3.55, 3.55, 15.05], [1.37, 1.36, 15.04], [2.46, 2.45, 16.26], [3.88, 1.04, 16.36], [1.04, 3.87, 16.36], [0.0, 0.0, 17.84], [3.45, 3.45, 17.85], [1.47, 1.46, 17.85], [3.69, 1.22, 29.0], [3.69, 3.67, 28.05], [2.46, 4.9, 26.06], [2.46, 2.45, 25.09], [1.23, 1.22, 23.15], [1.23, 3.68, 22.2], [2.47, 2.45, 20.31], [2.46, 4.91, 19.26], [1.23, 3.68, 29.0], [1.23, 1.22, 28.05], [0.01, 2.45, 26.06], [0.0, 4.9, 25.09], [3.69, 3.68, 23.15], [3.69, 1.22, 22.2], [0.0, 4.91, 20.32], [0.01, 2.46, 19.27]], "relaxed_positions_A": [[4.91, 4.91, 7.09], [3.61, 3.61, 6.84], [1.31, 1.31, 6.85], [2.45, 2.45, 8.2], [3.82, 1.09, 8.25], [1.09, 3.82, 8.24], [0.0, 4.91, 9.54], [3.54, 3.53, 9.53], [1.38, 1.38, 9.53], [2.46, 2.45, 10.76], [3.85, 1.06, 10.94], [1.06, 3.85, 10.94], [0.0, 0.0, 12.35], [3.53, 3.53, 12.35], [1.38, 1.38, 12.35], [2.46, 2.46, 13.76], [3.82, 1.09, 13.65], [1.09, 3.82, 13.65], [0.0, 4.91, 14.89], [3.55, 3.55, 15.03], [1.36, 1.36, 15.03], [2.46, 2.46, 16.27], [3.86, 1.05, 16.32], [1.05, 3.86, 16.32], [0.0, -0.0, 17.88], [3.47, 3.46, 17.8], [1.45, 1.44, 17.8], [3.68, 1.23, 29.02], [3.69, 3.68, 28.07], [2.46, 4.91, 26.08], [2.46, 2.46, 25.11], [1.22, 1.22, 23.17], [1.23, 3.68, 22.21], [2.46, 2.46, 20.29], [2.46, 4.91, 19.24], [1.23, 3.68, 29.02], [1.23, 1.22, 28.07], [0.0, 2.45, 26.08], [0.0, 4.91, 25.11], [3.69, 3.69, 23.17], [3.68, 1.23, 22.21], [0.0, 4.91, 20.34], [0.0, 2.45, 19.24]], "largest_force_eV_per_A": 0.061}, "notes_on_the_results": {"warnings": ["TaAs has few states at its Fermi level, which its faces, strain or doping can therefore move, and it's calculated without spin–orbit coupling.", "Alone, the slab of TaAs has rearranged, moving an atom of Ta by 2.1 Å. Its bare levels are that slab's, and the work is measured against it."]}, "run_times": ["structure search with the learned potential PET-MAD and D3 (43 atoms): 135 s on 16 vCPUs (Intel Xeon).", "r²SCAN+rVV10 relaxation of a slab in our DFT code, 3 runs (16 to 43 atoms): 32 to 74 s each on 16 vCPUs (AMD EPYC, Intel Xeon).", "r²SCAN+rVV10 single point of a slab in our DFT code, 3 runs (16 to 43 atoms): 30 to 184 s each on 16 vCPUs (Intel Xeon)."]}